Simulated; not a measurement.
{"formula": "Zn3Se2S", "space_group": "Cc", "property": "point defect", "of": {"defect": "interstitial Se"}, "method": {"name": "r²SCAN supercell at one k-point, searched from several starting structures in PBEsol, corrected for its size, and set against HSE06's band edges", "program": "VASP 6.6.1, with our DFT code for the band edges and the permittivity, and pydefect 0.10.1 for the correction"}, "notes": ["The remaining notes are on the crystal's structure and ground state.", "The gap in r²SCAN is typically 20 to 30% too narrow, by our tests."], "caution": "Some of these results are doubtful; see the notes after them.", "structure": {"cell": {"a": 6.825, "b": 11.823, "c": 6.822, "beta": 109.44}, "sites": [["Zn", "4a", 0, 0.0775, 0], ["Zn", "4a", 0.0034, 0.2432, 0.513], ["Zn", "4a", 0.0186, 0.4165, 0.0135], ["Se", "4a", 0.3817, 0.084, 0.1335], ["Se", "4a", 0.3826, 0.2521, 0.6334], ["S", "4a", 0.3823, 0.4187, 0.1342]], "relaxed_in": "r²SCAN", "starting_structure": "a calculated one from the Alexandria database"}, "values": {"host_band_gap_eV": 2.67, "stable_charges": [2, 1, 0], "transition_levels": [{"charges": "+2/+1", "above_valence_band_eV": 0.12, "below_conduction_band_eV": 2.55}, {"charges": "+1/0", "above_valence_band_eV": 0.54, "below_conduction_band_eV": 2.14}], "formation_energy_with_fermi_level_at_valence_band_top_eV": {"+2": 1.88, "+1": 2.0, "0": 2.54, "-2": 7.93}, "formation_energy_with_fermi_level_in_mid_gap_eV": 2.54, "growth_for_these_energies": {"favours_the_defect": "most", "chemical_potentials_from_elements_at_0_K_eV": {"Se": 0.0}, "in_equilibrium_with": ["the phases into which the crystal would decompose, in its place", "elemental Se"]}, "opposite_growth": {"chemical_potentials_from_elements_at_0_K_eV": {"Se": -1.7}, "in_equilibrium_with": ["the phases into which the crystal would decompose, in its place", "elemental Zn", "solid ZnSe from the Materials Project"], "adds_to_formation_energy_eV": 1.7}, "unpaired_electrons": {"+2": 0, "+1": 1, "0": 0}, "capture_of_a_carrier": {"charge_before": 1, "captures": "electron", "zero_phonon_line_eV": 2.14, "relaxation_energy_eV": 0.28, "mean_phonon_energy_meV": 34, "huang_rhys_factor": null, "classical_barrier_to_nonradiative_capture_eV": null, "emission_peak_if_radiative_eV": 1.85, "emission_width_at_300_K_eV": 0.3}}, "ground_state": {"method": "r²SCAN", "program": "our DFT code", "energy_above_hull_meV_per_atom": 5, "magnetic_order": "none"}, "notes_on_the_results": {"notes": ["Charges from +2 to −2 were calculated, in a supercell of 48 atoms whose images lie 10.4 Å apart. There, at one mean-value k-point, away from Γ, VASP relaxed 40 defect structures with PBEsol, and then, with r²SCAN, the best at each charge that the defect held. A relaxation stops, often at its first step in the second functional, once it is predicted to gain under 4 meV more in the first or 8 meV in the second, and that gain is counted. One that runs out of steps may have up to 50 meV left. The size correction (after Kumagai and Oba) uses a static permittivity of 9.2.", "Aligned by the mean electrostatic potential, HSE06's valence-band top lies 0.36 eV below r²SCAN's, and its conduction-band bottom 0.21 eV above r²SCAN's, whose gap is 2.10 eV with the supercell's settings. Unless it is said below, a deep level stays put while those edges move, so its depth changes by that edge's shift.", "No negative state was found to be stable in the gap (though the crossing (0/−2) lies only 0.02 eV inside the conduction band).", "At a charge of 0, it has 4 Zn at 2.40 to 2.44 Å, and one S atom has moved 4.2 Å away from it. At a charge of +1, with one unpaired electron and 58% of the atoms' spin on two S, it has 4 Zn at 2.39 to 2.44 Å, and one S atom has moved 4.4 Å away from it. At a charge of +2, it has 2 Se at 2.37 to 2.40 Å and 1 Zn at 2.40 Å, and one Zn atom has moved 1.3 Å away from it.", "At a charge of −2 it or the atoms near it can rearrange, but the best such structure that was found misses being stable by 0.05 eV where it comes nearest: it has 4 Zn at 2.36 to 2.62 Å, and one S atom has moved 2.8 Å away from it.", "These energies put the crystal 5 meV per atom above its competing phases of other formulas, which is within the functional's error, so it is taken as level with them, which narrows the chemical potentials' range or fixes them.", "At a charge of +1 the defect can capture an electron from the conduction-band bottom, which frees 2.14 eV. The atoms then move, and give 0.28 eV to phonons, so the emission peaks at 1.85 eV. Of that relaxation, 0.12 eV is the correction for the cell's size, mostly for the ions' polarisation beyond it. The motion and its forces are only those within the cell. By the forces that set off that motion, the phonons' mean energy is 34 meV. That makes the band 0.23 eV wide at half its height in the cold, and 0.30 eV at 300 K. The classical barrier to capture and the Huang–Rhys factor are too sensitive to the small forces that were left on the initial structure to be given. Any error in HSE06's gap passes into these energies. Stiff modes rule the phonons' mean energy, so a Huang–Rhys factor made from it would be a lower bound. In our tests in GaN, this method's emission peaks were 0.15 to 0.9 eV too low.", "That near the valence-band top, and at so high a charge, (+2/+1) may not lie in the gap at all, given the error of the correction for the cell's size. At charges of +2, 0 and −2, eleven of the structures began with this Se exchanged with a nearby S. Low-lying results were relaxed at neighbouring charges too. The promising ones were relaxed with r²SCAN too, and were to count only where they lay over 0.05 eV below the best other structure. In VASP's runs with r²SCAN, those led to a lower structure than the rest of the search did, by 0.18 eV at +1, 0.21 eV at 0 and 0.64 eV at −2. At +1, 0 and −2 this Se has taken the place of one S, and lies 0.03 to 0.33 Å from that site. So the defect is there really Se on S's site, with an interstitial S 3.10 to 4.46 Å away. At +1 that S has 1 S at 1.99 Å and 2 Zn at 2.31 to 2.39 Å. At 0 that S is bonded to one of the host's S, at 2.08 Å. No barrier between the forms was calculated, so a higher one may persist, with other levels. Not every stable charge has that form, and a level between two forms holds only in equilibrium, since the atoms have to change places. The distortions that might trap a carrier at −2 were sought only on the Se and the atoms nearest it, which needn't include the displaced S. Once this Se has the site of one S, and that atom lies about 4.5 Å away or more, the two are taken as separate defects, and aren't counted here. Those may together cost less.", "Where this defect's charge is −2, an atom has left its site, or a carrier lies some way off, so the defect has no clear centre. The size correction's point charge is then put at whichever of several places, among the defect's parts, makes the correction largest. One point charge describes so extended a defect only roughly, so that energy and its levels are less sure.", "With the Fermi level at the valence-band top, the formation energy is 5.81 eV at a charge of −1. By these runs that charge is never stable, and in a larger cell the defect may not keep it.", "The level (+2/+1) lies inside r²SCAN's own valence band, and would leave the gap if it moved with that edge to HSE06's. Each charge's spin was chosen at a k-point that splits degenerate levels, and in PBEsol unless another came close there, so a higher one may be the true one. Only its likeliest places were calculated, so a lower one may have been missed. Only the nearest neighbours are listed, so longer bonds may be left out. HSE06 often makes so wide a gap too narrow, by a few tenths of an eV or, in the widest, by over 2 eV, so levels may lie further from one edge or both than is given, and one just inside the true gap may be missed. The edges' error also passes into the formation energies of charged states, and of those with a shallow or localised carrier."], "on_the_method": {"known_error": "This sort of defect wasn't checked systematically, but donors' levels deeper than 0.1 eV were 0.4 eV from measured ones on average, and anion vacancies' 0.6 eV; formation energies were 0.5 eV off for Schottky and Frenkel pairs, nearly all in halides, and a like calculation of neutral oxygen vacancies was 0.8 eV off."}}, "run_times": {"this_property": ["Our DFT code, r²SCAN single point (12 atoms, 36 k-points): 8 s on 4 vCPUs (AMD EPYC 9R45).", "Our DFT code, HSE06 single point with band energies (12 atoms, 36 k-points, bands at 1 k-point): 87 s on 16 vCPUs (AMD EPYC).", "Our DFT code, r²SCAN single point with band energies (12 atoms, 80 k-points, bands at 4 k-points): 19 s on 4 vCPUs (Intel Xeon).", "Our DFT code, r²SCAN DFPT Γ-point phonons, permittivity and Born charges with their ground state (12 atoms, 4×4×4 k-mesh, 6×6×6 k-mesh for the density and further k-points of its own for the field's response): 2.6 min on 16 vCPUs (AMD EPYC).", "pydefect, finite-size charge corrections, 44 runs: 2 to 4 s each on 4 vCPUs (AMD EPYC), summing to 2.0 min.", "Its runs, timed or not, include those on the perfect crystal, and any on an element, but not those behind its hull of competing phases."]}}